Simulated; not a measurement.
{"formula": "Rb2YP2S7", "space_group": "C2", "property": "refractive index and optical absorption", "method": {"name": "r²SCAN+rVV10 by independent particles, moved to HSE06's gap, without excitons, local fields, phonons or spin–orbit coupling", "program": "dft", "known_error": "In our tests on 54 crystals with direct gaps over 1.2 eV, it missed the refractive index measured below the gap by 3% on average, while Abbe numbers were about a quarter too high, and absorption near the edge was often only half the measured."}, "notes": ["Local fields, which are strong in a molecule or a molecular ion, would lower the index most along its bonds, and can halve the birefringence.", "The onsets share the error of HSE06's gap. In our tests on 150 semiconductors to which it gave 1 to 4 eV, HSE06 missed the measured gap by 0.3 eV on average, and was up to about 1 eV too narrow in ionic ones.", "Coordinates of k are in the reciprocal axes of the conventional cell.", "The remaining notes are on the crystal's structure and ground state.", "The gap in r²SCAN+rVV10 is typically 20 to 30% too narrow, by our tests."], "values": {"refractive_index_at_long_wavelengths": 2.15, "electronic_permittivity": 4.61, "refractive_index_at_589_nm": 2.23, "refractive_index_at_589_nm_by_polarisation": {"at 28° from a": 2.16, "along b": 2.24, "at 47° from c": 2.29}, "birefringence_at_long_wavelengths": 0.114, "birefringence_at_589_nm": 0.135, "abbe_number": 19, "onset_of_direct_absorption_at_1_per_μm_eV": 3.59, "onset_above_band_gap_eV": 0.34, "onset_of_direct_absorption_at_10_per_μm_eV": 4.37, "direct_absorption_at_589_nm_per_μm": 0, "efficiency_of_an_ideal_solar_cell_0.5_μm_thick_by_direct_absorption_percent": 1.1}, "structure": {"cell": {"a": 20.6, "b": 6.769, "c": 9.292, "beta": 108.96}, "sites": [["Rb", "4c", 0.0191, 0, 0.2596], ["Rb", "4c", 0.1962, 0.4952, 0.3401], ["Y", "4c", 0.1554, 0.5226, 0.8402], ["P", "4c", 0.0492, 0.5007, 0.4758], ["P", "4c", 0.1659, 0.9844, 0.052], ["S", "4c", 0.0219, 0.4956, 0.25], ["S", "4c", 0.0998, 0.7488, 0.5791], ["S", "4c", 0.1025, 0.2635, 0.5889], ["S", "4c", 0.1013, 0.7509, 0.0259], ["S", "4c", 0.1082, 0.2343, 0.0035], ["S", "4c", 0.224, 0.9278, 0.914], ["S", "4c", 0.2334, 0.996, 0.2699]], "relaxed_in": "r²SCAN+rVV10", "starting_structure": "a guess, made by putting other elements into another crystal's structure, and relaxing or resizing it with learned potentials"}, "ground_state": {"method": "r²SCAN+rVV10", "program": "dft", "energy_above_hull_meV_per_atom": 0, "magnetic_order": "none"}, "notes_on_the_results": {"notes": ["Every transition is moved up by 0.73 eV, which makes the least direct gap 3.26 eV, as in HSE06. That is also its band gap, to within 0.02 eV.", "The transition across r²SCAN+rVV10's least direct gap, at a point near k = (0.5, 0, −0.5), is weak: its Kane energy 2|p|²/m is 0.03 eV, as a mean over polarisations. The first transition at that point whose mean Kane energy is 1 eV or more lies 1.67 eV higher.", "Direct absorption that is under 1 per μm, but can still matter in a thick piece, begins at the least direct gap of 3.26 eV.", "Some polarisation reaches 1 per μm at 3.50 eV, and at 3.77 eV all of them do, a spread of 0.27 eV. The first polarisation lies along b and the last at 20° from c, 90° apart.", "Up to 10 eV, the mean ε₂, smoothed by 0.1 eV, has peaks of 5.8 at 6.0 eV and 6.2 at 8.8 eV."]}, "run_times": {"this_property": ["HSE06 single point with band energies (24 atoms, 16 k-points, bands at 6 k-points): 52 s on 32 vCPUs (Intel Xeon).", "r²SCAN+rVV10 single point with independent-particle optics (24 atoms, 36 k-points, 202 bands, k·p interpolation between the k-points): 85 s on 16 vCPUs (Intel Xeon).", "r²SCAN+rVV10 single point with independent-particle optics (24 atoms, 36 k-points, 1 k-point for the optics, 59 empty bands): 35 s on 16 vCPUs (Intel Xeon).", "Together these used 60 vCPU-minutes."]}}